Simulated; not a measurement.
{"molecule": "MoO2(acac)2", "what": "How bis(acetylacetonato)dioxomolybdenum ionises, takes up an electron and breaks into ions, in the gas", "formula": "C10H14MoO6", "ligands": {"acac": "acetylacetonato"}, "about": "Each species is calculated as one molecule in vacuum, in its lowest form found. Molecules are chosen to fill series, and some have never been made.", "series": ["The ions of MoO2X2, in the gas", "The ions of MoOₙ(acac)2, in the gas", "The ions of MoO2(acac)ₙ, in the gas", "Ions by the loss of O from MoO2X2, in the gas", "Ions by the loss of O from MoO2(acac)ₙ, in the gas", "Ions by the loss of X from MoO2X2, in the gas", "Ions by the loss of acac from MoOₙ(acac)2, in the gas"], "method": {"program": "PySCF 2.15.1, with density fitting. Our own code converges most of its orbitals, by direct minimisation, moves the atoms, and does some of its sums in a faster order.", "structures": "Relaxed in ωB97X-D3(BJ) and def2-TZVP (def2-SVP on C and H past 12 atoms), with core potentials beyond Kr, and with diffuse s and p functions for an anion. Differences of its forces gave the harmonic vibrations. Hirshfeld's charges and spins rest on spherical, spin-restricted Hartree–Fock atoms in their ground configurations, with fractional fillings.", "search": "A neutral's shapes, conformers and spins were searched with the learned potential OrbMol-v2, and then with DFT. Each ion was relaxed in its likely spins, first in def2-SVP, from the neutral's structure, from forms that the potential proposed and, with up to 8 atoms, from stretched and bent ones. It's the lowest form that any start reached, even if its bonds changed. Other isomers weren't searched for, and may lie lower.", "energies": "Differences of single points on those structures, with all electrons and scalar relativity (X2C), in x2c-TZVPPall with diffuse s, p and d functions (on H, x2c-TZVPall with a diffuse s). Each electronic state is the lowest found in ωB97X-D3(BJ), and the other methods start from it. Open shells are unrestricted, and so is a singlet where that was found to lower it. The main method is ωB97M-V, whose VV10 term is added after convergence, and B2GP-PLYP is a double hybrid. Each species has the spin that is lowest in ωB97M-V, unless all three other functionals put another lower. PBE0, and r²SCAN more so, tend to spread a hole or an extra electron too widely, which makes such ions too stable. An anion counts only if it holds its electron, in ωB97M-V and at its own structure, since the energy of one that doesn't depends on the basis.", "shared_terms": "Every method's value includes the same spin–orbit shift, from two-component X2C with Boettger's screening, in a split-valence basis, with 30% exact and 70% non-collinear Slater exchange, whose spin part is scaled where a transition metal's spin would otherwise change. In tests that scaling itself lowered a state by up to 0.14 eV (2% of an ionisation energy), and which states had it isn't recorded. The shift can also miss much of a degenerate level's lowering, which matters most in small radicals of heavy metals. Adiabatic values and thresholds are for 0 K, with the same unscaled zero-point energies. Vertical ones have none. An affinity is positive where the anion lies below the neutral.", "neutrals_whose_search_was_refined_in_PBE0-D3(BJ)_in_dft": ["MoO2(acac)2", "MoO(acac)2", "MoO2(acac)", "acac"]}, "checks_against_measurements": ["On 24 measured vertical ionisation energies of transition metals' compounds (d⁰ and d¹⁰ halides and oxides, metallocenes and two carbonyls), ωB97M-V is off by a mean of 0.22 eV (2.3%), which passes the limit of 5% that was set beforehand, as do its trends. It had no case like this one, so this counts as unchecked.", "On 23 measured adiabatic ionisation energies of transition metals' compounds (small oxides, carbonyls, Cp compounds and three monofluorides), ωB97M-V is off by a mean of 0.22 eV (2.9%), which passes the limit of 5% that was set beforehand, as do its trends. It had no case like this one, so this counts as unchecked.", "On 36 measured adiabatic electron affinities of transition metals' compounds (mostly oxides and carbonyls, with only two halides), ωB97M-V is off by a mean of 0.20 eV (9.8%), which passes the limit of 12% that was set beforehand, as do its trends. It had no case like this one, so this counts as unchecked.", "On 14 measured vertical detachment energies (two thirds of them of metal halides' closed-shell anions), ωB97M-V is off by a mean of 0.13 eV (2.7%), but that is too few to judge. It gave no value for 1 more. Its mean signed error is -2.0%, and its largest is 0.22 eV. Its differences between related molecules are 17% off, and 5 of the 5 that are clearly not zero have the right sign. The other methods' mean errors are PBE0-D3(BJ) 11.1% on 14, r²SCAN-D4 15.0% on 14, B2GP-PLYP-D3(BJ) 5.4% on 14, CCSD(T) 1.2% on 14.", "On 16 measured thresholds of dissociative ionisation (of halomethanes, three hydrides and three carbonyls), ωB97M-V is off by a mean of 0.25 eV (2.1%), which passes the limit of 3% that was set beforehand, as do its trends. It had no case like this one, so this counts as unchecked.", "Vertical affinities and the other thresholds have no check of their own."], "check_of_the_search": "120 of these molecules, of up to 25 atoms, were drawn at random and calculated again from other starts, with twice the search. Of 63 main-group ones, 59 kept their ionisation energies and adiabatic affinity within 0.05 eV (about 0.5% of an ionisation energy), and in 1 a value changed by over 0.2 eV or only one search found the ion. Of 57 with a transition metal, 54 kept their ionisation energies and adiabatic affinity within 0.05 eV (about 0.5% of an ionisation energy), and in none a value changed by over 0.2 eV or only one search found the ion.", "check_in_a_second_code": "Psi4 1.11 repeated ωB97M-V's single points for 56 small molecules drawn at random, from its own first guess and with no search for the electronic state. Of 99 adiabatic ionisation energies and affinities, 88 agree within 0.02 eV (about 0.2% of an ionisation energy, or 1% of an affinity), and 9 differ by over 0.1 eV. In 8 of those Psi4's total energies are the higher, as they would be if it stopped in a higher state. The median difference is 0.3 meV. ", "doubts": ["Some of these results are doubtful; see the notes after them."], "ionisation": {"vertical_ionisation_energy": {"eV": {"ωB97M-V": 8.81, "PBE0-D3(BJ)": 8.55, "r²SCAN-D4": 8.33, "B2GP-PLYP-D3(BJ)": 8.79}, "agreement": "They agree on its sign, and span 0.48 eV (5% of ωB97M-V's).", "of_which_eV": {"spin–orbit": 0.0}}, "adiabatic_ionisation_energy": {"eV": {"ωB97M-V": 8.11, "PBE0-D3(BJ)": 8.06, "r²SCAN-D4": 8.04, "B2GP-PLYP-D3(BJ)": 8.13}, "agreement": "They agree on its sign, and span 0.09 eV (1% of ωB97M-V's).", "of_which_eV": {"zero-point": -0.05, "spin–orbit": 0.0}}, "the_ion's_relaxation_from_the_neutral's_structure_in_ωB97M-V_eV": -0.65, "the_orbital_that_is_emptied_in_ωB97M-V": {"percent_on": {"C 2p": 59, "O 2p": 36}, "rms_radius_Å": 1.8, "without_that_electron_it_is_a": "doublet"}}, "attachment": {"vertical_electron_affinity": {"eV": {"ωB97M-V": 0.6, "PBE0-D3(BJ)": 0.78, "r²SCAN-D4": 0.88, "B2GP-PLYP-D3(BJ)": 0.16}, "agreement": "They agree on its sign, and span 0.72 eV (120% of ωB97M-V's).", "of_which_eV": {"spin–orbit": 0.0}}, "adiabatic_electron_affinity": {"eV": {"ωB97M-V": 1.36, "PBE0-D3(BJ)": 1.24, "r²SCAN-D4": 1.15, "B2GP-PLYP-D3(BJ)": 1.0}, "agreement": "They agree on its sign, and span 0.36 eV (26% of ωB97M-V's).", "of_which_eV": {"zero-point": 0.07, "spin–orbit": 0.0}}, "anion's_vertical_detachment_energy": {"eV": {"ωB97M-V": 1.99, "PBE0-D3(BJ)": 1.82, "r²SCAN-D4": 1.6, "B2GP-PLYP-D3(BJ)": 1.37}, "agreement": "They agree on its sign, and span 0.62 eV (31% of ωB97M-V's).", "of_which_eV": {"spin–orbit": 0.0}}, "the_ion's_relaxation_from_the_neutral's_structure_in_ωB97M-V_eV": -0.69, "the_extra_electron's_orbital_in_the_relaxed_anion_in_ωB97M-V": {"percent_on": {"Mo 4d": 61, "O 2p": 31, "beyond the free atoms' filled and partly filled shells": 5}, "rms_radius_Å": 1.6, "without_that_electron_it_is_a": "singlet"}}, "breaking": {"a_threshold_is": "The least energy that an electron has to bring, for two parts at rest in their lowest forms. An ion can appear later than that, since no barrier or rate of breaking is calculated, and attachment happens only at the molecule's resonances, which aren't calculated either. A negative threshold means that the step gives out energy. To break a bond into neutrals or an ion pair, an electron usually has to excite the molecule first, which can take several eV more than the energy given. Only the breaks that are listed were calculated, and another, such as one within a ligand or the loss of H2 or HX, may need less.", "breaks": [{"parts": [{"species": "MoO(acac)2", "name": "bis(acetylacetonato)oxomolybdenum", "spins": {"MoO(acac)2": "singlet", "MoO(acac)2⁺": "doublet", "MoO(acac)2⁻": "quartet"}, "in_ωB97M-V_eV": {"adiabatic ionisation energy": 5.71, "adiabatic electron affinity": 0.27}}, {"species": "O", "name": "oxygen atom", "spins": {"O": "triplet", "O⁺": "quartet", "O⁻": "doublet"}, "in_ωB97M-V_eV": {"adiabatic ionisation energy": 13.79, "adiabatic electron affinity": 1.47}}], "thresholds": [{"bond dissociation energy at 0 K": "MoO2(acac)2 → MoO(acac)2 + O", "eV": {"ωB97M-V": 4.98, "PBE0-D3(BJ)": 5.25, "r²SCAN-D4": 5.97, "B2GP-PLYP-D3(BJ)": 5.73}, "agreement": "They agree on its sign, and span 0.99 eV (20% of ωB97M-V's).", "of_which_eV": {"zero-point": -0.1, "spin–orbit": -0.01}}, {"dissociative ionisation": "e⁻ + MoO2(acac)2 → MoO(acac)2⁺ + O + 2 e⁻", "eV": {"ωB97M-V": 10.69, "PBE0-D3(BJ)": 10.59, "r²SCAN-D4": 11.05, "B2GP-PLYP-D3(BJ)": 11.13}, "agreement": "They agree on its sign, and span 0.54 eV (5% of ωB97M-V's).", "of_which_eV": {"zero-point": -0.08, "spin–orbit": 0.0}, "dissociation_energy_of_MoO2(acac)2⁺_into_these_in_ωB97M-V_eV": 2.59}, {"dissociative ionisation": "e⁻ + MoO2(acac)2 → MoO(acac)2 + O⁺ + 2 e⁻", "eV": {"ωB97M-V": 18.77, "PBE0-D3(BJ)": 19.08, "r²SCAN-D4": 19.66, "B2GP-PLYP-D3(BJ)": 19.38}, "agreement": "They agree on its sign, and span 0.89 eV (5% of ωB97M-V's).", "of_which_eV": {"zero-point": -0.1, "spin–orbit": -0.01}, "dissociation_energy_of_MoO2(acac)2⁺_into_these_in_ωB97M-V_eV": 10.67}, {"dissociative attachment": "e⁻ + MoO2(acac)2 → MoO(acac)2⁻ + O", "eV": {"ωB97M-V": 4.71, "PBE0-D3(BJ)": 4.39, "r²SCAN-D4": 4.72, "B2GP-PLYP-D3(BJ)": 5.25}, "agreement": "They agree on its sign, and span 0.86 eV (18% of ωB97M-V's).", "of_which_eV": {"zero-point": -0.24, "spin–orbit": 0.0}, "dissociation_energy_of_MoO2(acac)2⁻_into_these_in_ωB97M-V_eV": 6.07}, {"dissociative attachment": "e⁻ + MoO2(acac)2 → MoO(acac)2 + O⁻", "eV": {"ωB97M-V": 3.52, "PBE0-D3(BJ)": 3.88, "r²SCAN-D4": 4.48, "B2GP-PLYP-D3(BJ)": 4.36}, "agreement": "They agree on its sign, and span 0.96 eV (27% of ωB97M-V's).", "of_which_eV": {"zero-point": -0.1, "spin–orbit": -0.01}, "dissociation_energy_of_MoO2(acac)2⁻_into_these_in_ωB97M-V_eV": 4.87}, {"ion pair": "e⁻ + MoO2(acac)2 → MoO(acac)2⁺ + O⁻ + e⁻", "eV": {"ωB97M-V": 9.22, "PBE0-D3(BJ)": 9.22, "r²SCAN-D4": 9.56, "B2GP-PLYP-D3(BJ)": 9.75}, "agreement": "They agree on its sign, and span 0.53 eV (6% of ωB97M-V's).", "of_which_eV": {"zero-point": -0.08, "spin–orbit": 0.0}}]}, {"parts": [{"species": "MoO2(acac)", "name": "(acetylacetonato)dioxomolybdenum", "spins": {"MoO2(acac)": "doublet", "MoO2(acac)⁺": "singlet", "MoO2(acac)⁻": "triplet"}, "in_ωB97M-V_eV": {"adiabatic ionisation energy": 7.26, "adiabatic electron affinity": 1.3}}, {"species": "acac", "name": "the neutral radical of the acetylacetonato ligand", "spins": {"acac": "doublet", "acac⁺": "singlet", "acac⁻": "singlet"}, "in_ωB97M-V_eV": {"adiabatic ionisation energy, to acac⁺ (rearranged)": 8.28, "adiabatic electron affinity": 2.71}, "notes": ["acac⁺ has 1 new O–C contact at a bonding distance (1.54 Å).", "In the search's def2-SVP, the lowest form with the neutral's bonds is a triplet 1.3 eV higher, which may not be a minimum."]}], "thresholds": [{"bond dissociation energy at 0 K": "MoO2(acac)2 → MoO2(acac) + acac", "eV": {"ωB97M-V": 3.06, "PBE0-D3(BJ)": 3.06, "r²SCAN-D4": 3.33, "B2GP-PLYP-D3(BJ)": 3.56}, "agreement": "They agree on its sign, and span 0.50 eV (16% of ωB97M-V's).", "of_which_eV": {"zero-point": -0.14, "spin–orbit": 0.0}}, {"dissociative ionisation": "e⁻ + MoO2(acac)2 → MoO2(acac)⁺ + acac + 2 e⁻", "eV": {"ωB97M-V": 10.31, "PBE0-D3(BJ)": 10.17, "r²SCAN-D4": 10.25, "B2GP-PLYP-D3(BJ)": 10.46}, "agreement": "They agree on its sign, and span 0.29 eV (3% of ωB97M-V's).", "of_which_eV": {"zero-point": -0.12, "spin–orbit": 0.0}, "dissociation_energy_of_MoO2(acac)2⁺_into_these_in_ωB97M-V_eV": 2.21}, {"dissociative ionisation": "e⁻ + MoO2(acac)2 → MoO2(acac) + acac⁺ (rearranged) + 2 e⁻", "eV": {"ωB97M-V": 11.34, "PBE0-D3(BJ)": 11.42, "r²SCAN-D4": 11.75, "B2GP-PLYP-D3(BJ)": 11.88}, "agreement": "They agree on its sign, and span 0.54 eV (5% of ωB97M-V's).", "of_which_eV": {"zero-point": -0.11, "spin–orbit": 0.0}, "dissociation_energy_of_MoO2(acac)2⁺_into_these_in_ωB97M-V_eV": 3.23}, {"dissociative attachment": "e⁻ + MoO2(acac)2 → MoO2(acac)⁻ + acac", "eV": {"ωB97M-V": 1.75, "PBE0-D3(BJ)": 1.61, "r²SCAN-D4": 1.81, "B2GP-PLYP-D3(BJ)": 2.34}, "agreement": "They agree on its sign, and span 0.73 eV (42% of ωB97M-V's).", "of_which_eV": {"zero-point": -0.21, "spin–orbit": 0.0}, "dissociation_energy_of_MoO2(acac)2⁻_into_these_in_ωB97M-V_eV": 3.11}, {"dissociative attachment": "e⁻ + MoO2(acac)2 → MoO2(acac) + acac⁻", "eV": {"ωB97M-V": 0.34, "PBE0-D3(BJ)": 0.37, "r²SCAN-D4": 0.62, "B2GP-PLYP-D3(BJ)": 0.75}, "agreement": "They agree on its sign, and span 0.41 eV (121% of ωB97M-V's).", "of_which_eV": {"zero-point": -0.13, "spin–orbit": 0.0}, "dissociation_energy_of_MoO2(acac)2⁻_into_these_in_ωB97M-V_eV": 1.7}, {"ion pair": "e⁻ + MoO2(acac)2 → MoO2(acac)⁺ + acac⁻ + e⁻", "eV": {"ωB97M-V": 7.6, "PBE0-D3(BJ)": 7.48, "r²SCAN-D4": 7.54, "B2GP-PLYP-D3(BJ)": 7.65}, "agreement": "They agree on its sign, and span 0.17 eV (2% of ωB97M-V's).", "of_which_eV": {"zero-point": -0.11, "spin–orbit": 0.0}}]}], "notes": ["In ωB97M-V the lowest dissociative ionisation here is e⁻ + MoO2(acac)2 → MoO2(acac)⁺ + acac + 2 e⁻, at 10.31 eV. It's the lowest in the other methods too.", "In ωB97M-V the lowest dissociative attachment here is e⁻ + MoO2(acac)2 → MoO2(acac) + acac⁻, at 0.34 eV. It's the lowest in the other methods too."]}, "structures": [{"species": "MoO2(acac)2", "spin": "singlet", "in_ωB97X-D3(BJ)": {"parts": [{"part": "Mo", "count": 1, "Hirshfeld_charge_e": 0.93}, {"part": "O", "count": 2, "distances_Å": {"Mo–O": 1.67}, "Hirshfeld_charge_e": -0.34}, {"part": "acac", "count": 2, "distances_Å": {"Mo–O": [2.002, 2.226]}, "Hirshfeld_charge_e": -0.12}], "angles_degrees": {"O–Mo–O": [74, 79, 81, 90, 96, 99, 105, 155, 165]}, "zero_point_energy_eV": 6.385, "atoms_Å": "Mo 0.000 0.000 0.000; O 0.049 -1.318 -1.023; O -0.105 1.325 -1.010; C -0.577 2.399 3.810; C -0.932 1.505 2.648; O -0.042 1.339 1.778; C -2.224 0.916 2.580; C -2.655 0.152 1.507; C -4.061 -0.377 1.446; O -1.935 -0.169 0.484; H -0.378 3.411 3.425; H 0.356 2.034 4.265; H -1.370 2.446 4.568; H -2.931 1.119 3.384; H -4.024 -1.476 1.379; H -4.656 -0.078 2.318; H -4.541 -0.010 0.526; C 0.779 -2.400 3.771; C 1.072 -1.504 2.593; O 0.140 -1.345 1.767; C 2.354 -0.907 2.463; C 2.729 -0.144 1.368; C 4.126 0.395 1.238; O 1.959 0.169 0.380; H 0.569 -3.414 3.396; H 1.608 -2.442 4.489; H -0.133 -2.041 4.271; H 3.100 -1.103 3.232; H 4.765 0.101 2.081; H 4.564 0.029 0.297; H 4.079 1.493 1.172"}}, {"species": "MoO2(acac)2⁺", "spin": "doublet", "⟨S²⟩_in_ωB97M-V": 0.76, "starts_relaxed": {"by the learned potential": 28, "by DFT": 2}, "in_ωB97X-D3(BJ)": {"parts": [{"part": "Mo", "count": 1, "Hirshfeld_charge_e": 0.95, "Hirshfeld_spin": 0.0}, {"part": "O", "count": 1, "distances_Å": {"Mo–O": 1.671}, "Hirshfeld_charge_e": -0.33, "Hirshfeld_spin": 0.01}, {"part": "O", "count": 1, "distances_Å": {"Mo–O": 1.655}, "Hirshfeld_charge_e": -0.29, "Hirshfeld_spin": 0.0}, {"part": "acac", "count": 1, "distances_Å": {"Mo–O": [1.934, 2.121]}, "Hirshfeld_charge_e": 0.1, "Hirshfeld_spin": 0.0}, {"part": "acac", "count": 1, "distances_Å": {"Mo–O": [2.156, 2.36]}, "Hirshfeld_charge_e": 0.56, "Hirshfeld_spin": 0.99}], "angles_degrees": {"O–Mo–O": [74, 76, 78, 82, 84, 86, 89, 93, 97, 102, 106, 154, 157, 167]}, "zero_point_energy_eV": 6.334, "atoms_Å": "Mo 0.000 0.000 0.000; O 0.479 -1.350 -0.861; O -0.185 1.218 -1.105; C -0.938 2.937 3.115; C -1.150 1.819 2.140; O -0.105 1.218 1.733; C -2.464 1.471 1.725; C -2.759 0.366 0.952; C -4.157 -0.071 0.659; O -1.836 -0.420 0.439; H -0.504 3.788 2.565; H -0.205 2.629 3.875; H -1.871 3.261 3.593; H -3.296 2.048 2.127; H -4.293 -1.104 1.015; H -4.900 0.585 1.129; H -4.307 -0.080 -0.432; C 1.716 -3.106 3.017; C 1.641 -1.937 2.085; O 0.573 -1.388 1.821; C 2.900 -1.452 1.491; C 3.047 -0.175 0.786; C 4.428 0.359 0.588; O 2.075 0.464 0.358; H 2.073 -3.988 2.458; H 2.443 -2.913 3.822; H 0.727 -3.315 3.441; H 3.808 -2.038 1.658; H 4.986 0.361 1.538; H 4.964 -0.312 -0.105; H 4.388 1.369 0.162"}}, {"species": "MoO2(acac)2⁻", "spin": "doublet", "⟨S²⟩_in_ωB97M-V": 0.75, "starts_relaxed": {"by the learned potential": 28, "by DFT": 2}, "in_ωB97X-D3(BJ)": {"parts": [{"part": "Mo", "count": 1, "Hirshfeld_charge_e": 0.76, "Hirshfeld_spin": 0.71}, {"part": "O", "count": 2, "distances_Å": {"Mo–O": 1.712}, "Hirshfeld_charge_e": -0.48, "Hirshfeld_spin": 0.08}, {"part": "acac", "count": 2, "distances_Å": {"Mo–O": [2.129, 2.268]}, "Hirshfeld_charge_e": -0.4, "Hirshfeld_spin": 0.06}], "angles_degrees": {"O–Mo–O": [71, 84, 87, 88, 92, 93, 115, 158, 171]}, "zero_point_energy_eV": 6.318, "atoms_Å": "Mo 0.000 0.000 0.000; O 0.059 -1.408 -0.973; O 0.048 1.484 -0.853; C -1.085 2.641 3.552; C -1.254 1.721 2.353; O -0.197 1.241 1.888; C -2.568 1.483 1.872; C -2.911 0.649 0.792; C -4.380 0.483 0.446; O -2.128 -0.007 0.047; H -0.456 3.494 3.252; H -0.548 2.097 4.344; H -2.042 3.014 3.947; H -3.388 1.976 2.396; H -4.630 -0.589 0.468; H -5.044 1.031 1.130; H -4.542 0.838 -0.584; C 0.678 -2.898 3.452; C 0.981 -1.894 2.350; O -0.018 -1.389 1.792; C 2.340 -1.615 2.055; C 2.802 -0.707 1.085; C 4.301 -0.511 0.935; O 2.108 -0.003 0.297; H 0.099 -3.728 3.019; H 1.583 -3.296 3.933; H 0.042 -2.413 4.209; H 3.096 -2.141 2.641; H 4.883 -1.107 1.652; H 4.591 -0.785 -0.091; H 4.533 0.557 1.068"}}], "notes_on_the_results": {"doubts": ["ωB97M-V lies 0.37 eV outside the other functionals' range for e⁻ + MoO2(acac)2 → MoO(acac)2 + O⁻ (and over 0.3 eV for 1 more threshold), so the main value is unsure. In smaller compounds of transition metals where it did so, CCSD(T) usually lay towards the others.", "The methods disagree on the spin of MoO(acac)2⁻: the doublet is lower in ωB97M-V, by up to 0.23 eV. The relaxed MoO(acac)2⁻ is taken as the quartet in every method.", "The singlet of MoO2(acac)⁻ lies too close to its triplet to be sure of its spin."]}, "run_times": ["ωB97X-D3(BJ) relaxations of a neutral species, with its vibrations, and its single points in four functionals and with spin–orbit coupling, and its ions at that structure, its Hartree–Fock orbitals and its dipole in small fields, in PySCF (31 atoms): 4,289 s on 32 vCPUs (Intel Xeon).", "search over the ions' shapes, conformers and spins, with the learned potential OrbMol-v2, 4 runs (14 to 31 atoms): 77 to 296 s each on 4 vCPUs (AMD EPYC, Intel Xeon).", "ωB97X-D3(BJ) relaxations of a cation, with its vibrations, and its single points in four functionals and with spin–orbit coupling, in PySCF (31 atoms): 4,387 s on 32 vCPUs (AMD EPYC).", "ωB97X-D3(BJ) relaxations of an anion, with its vibrations, and its single points in four functionals and with spin–orbit coupling, in PySCF (31 atoms): 4,172 s on 32 vCPUs (AMD EPYC).", "ωB97X-D3(BJ) relaxations of a neutral species, with its vibrations, and its single points in four functionals and with spin–orbit coupling, and its ions at that structure, its Hartree–Fock orbitals and its dipole in small fields, in PySCF (30 atoms): 3,813 s on 16 vCPUs (AMD EPYC).", "ωB97X-D3(BJ) relaxations of a cation, with its vibrations, and its single points in four functionals and with spin–orbit coupling, in PySCF (30 atoms): 4,331 s on 16 vCPUs (Intel Xeon).", "ωB97X-D3(BJ) relaxations of an anion, with its vibrations, and its single points in four functionals and with spin–orbit coupling, in PySCF (30 atoms): 10,615 s on 16 vCPUs (AMD EPYC).", "ωB97X-D3(BJ) relaxations of a neutral species, with its vibrations, and its single points in four functionals and with spin–orbit coupling, and its ions at that structure, its Hartree–Fock orbitals and its dipole in small fields, in PySCF (1 atoms): 36 s on 4 vCPUs (AMD EPYC).", "ωB97X-D3(BJ) relaxations of a cation, with its vibrations, and its single points in four functionals and with spin–orbit coupling, in PySCF (1 atoms): 7 s on 4 vCPUs (AMD EPYC).", "ωB97X-D3(BJ) relaxations of an anion, with its vibrations, and its single points in four functionals and with spin–orbit coupling, in PySCF (1 atoms): 10 s on 4 vCPUs (AMD EPYC).", "ωB97X-D3(BJ) relaxations of a neutral species, with its vibrations, and its single points in four functionals and with spin–orbit coupling, and its ions at that structure, its Hartree–Fock orbitals and its dipole in small fields, in PySCF, 2 runs (14 to 17 atoms): 653 to 2,683 s each on 8 vCPUs (AMD EPYC).", "ωB97X-D3(BJ) relaxations of a cation, with its vibrations, and its single points in four functionals and with spin–orbit coupling, in PySCF, 2 runs (14 to 17 atoms): 431 to 1,575 s each on 8 vCPUs (AMD EPYC, Intel Xeon).", "ωB97X-D3(BJ) relaxations of an anion, with its vibrations, and its single points in four functionals and with spin–orbit coupling, in PySCF, 2 runs (14 to 17 atoms): 517 to 4,554 s each on 8 vCPUs (AMD EPYC, Intel Xeon)."]}